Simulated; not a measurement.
{"formula": "Rb2PdBr2Cl2", "space_group": "Cmmm", "property": "orbital make-up of the electronic states", "method": {"name": "r²SCAN+rVV10, with Löwdin's projections of the states", "program": "our DFT code", "known_error": "In our tests on 61 crystals, our DFT code and VASP agreed within 0.05 eV on a centre and 1 point on a share nine times in ten, but another choice of orbitals often changes a share by 10 to 60% of itself, and typically moves a centre by 0.1 eV, or by 0.3 for an early metal's d and 0.7 for a metal's p."}, "notes": ["Our DFT code projects the states on free atoms' orbitals, made orthogonal by Löwdin's method, and our own script averages over energy, so counts and shares are approximate.", "A shell's centre is the mean energy of the middle 80% of its filled states, over all its element's atoms, and its marks are the means around their 10% and 90% points. Its count includes its share of the bonds, so a formally empty shell has one too.", "Energies are from the valence-band top, and states are counted down to −12 eV, or −17 for Rb 4p, Br 4p and Cl 3p. A shell may have gaps between its marks, so its centre is a mean and needn't be a level. Weight in a distant band can pull a mark far out, and the centre too.", "The shares of the highest filled and the lowest empty state are means over any states that are degenerate with them. Those within 0.3 eV can differ, since a flatter band nearby can outweigh that state.", "The rest of the states lies in shells that aren't named, such as most elements' outer s, or in no orbital, as between the atoms. Most metals' empty p shells aren't projected on, so their neighbours' counts and shares take in part of that weight.", "These states are calculated without spin–orbit coupling, which would split Br 4p and Rb 4p.", "The remaining notes are on the crystal's structure and ground state.", "In our tests on compounds of Rh, Ir, Pd, Pt or Au with oxygen or a halogen, the gap in r²SCAN+rVV10 was typically 30 to 50% narrower than HSE06's, which may itself be too wide."], "values": {"filled_shells": {"Rb 4p": {"electrons_per_atom": 6.0, "centre_eV": -9.4, "lower_mark_eV": -9.5, "upper_mark_eV": -9.3}, "Pd 4d": {"electrons_per_atom": 8.8, "centre_eV": -1.5, "lower_mark_eV": -3.9, "upper_mark_eV": -0.2}, "Br 4p": {"electrons_per_atom": 5.5, "centre_eV": -1.73, "lower_mark_eV": -3.6, "upper_mark_eV": -0.4}, "Cl 3p": {"electrons_per_atom": 5.6, "centre_eV": -2.41, "lower_mark_eV": -4.1, "upper_mark_eV": -0.7}}, "shares_within_0.3_eV_of_the_valence_band_top_percent": {"Pd 4d": 60, "Br 4p": 26, "Cl 3p": 11, "the rest": 3}, "shares_within_0.3_eV_of_the_conduction_band_bottom_percent": {"Pd 4d": 45, "Br 4p": 27, "Cl 3p": 22, "the rest": 6}, "shares_of_the_highest_filled_state_percent": {"Br 4p": 55, "Pd 4d": 45, "the rest": 1}, "shares_of_the_lowest_empty_state_percent": {"Pd 4d": 46, "Br 4p": 26, "Cl 3p": 21, "the rest": 7}}, "structure": {"cell": {"a": 9.804, "b": 10.857, "c": 4.365}, "sites": [["Rb", "4e", 0.25, 0.25, 0], ["Pd", "2c", 0.5, 0, 0.5], ["Br", "4h", 0.249, 0, 0.5], ["Cl", "4j", 0, 0.2865, 0.5]], "relaxed_in": "r²SCAN+rVV10", "starting_structure": "a calculated one, made by putting other elements into a structure from the Materials Project or the Crystallography Open Database and relaxing it with the learned potential PET-OMat"}, "ground_state": {"method": "r²SCAN+rVV10", "program": "our DFT code", "energy_above_hull_meV_per_atom": 0, "magnetic_order": "none"}, "notes_on_the_results": {"notes": ["The highest energy at which Rb 4p holds most of the states is −9.26 eV, and the next band begins 4.80 eV above that."]}, "run_times": {"this_property": ["Our DFT code, r²SCAN+rVV10 single point with density of states (7 atoms, 96 k-points, 832-point k-mesh for the density of states): 12 s on 16 vCPUs (AMD EPYC)."]}}